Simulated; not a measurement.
{"material": "amorphous Sn₅₄Ge₂₃In₂₃ oxide", "family": "amorphous oxide semiconductors", "design": {"base": "Sn", "second": "In", "second_percent": 23, "third": "Ge", "third_percent": 23, "fourth": null, "fourth_percent": 0}, "nominal_atomic_percent": {"Ge": 7.97, "In": 7.97, "O": 65.34, "Sn": 18.72}, "method": "One cell of this glass, which learned potentials quenched from the melt and DFT then relaxed. One cell's values scatter about the glass's. Springs kept the hot anions from pairing. So fast a quench leaves more disorder than a real glass has, and the composition may really crystallise or unmix. VASP then calculated the cells in r²SCAN+rVV10 at one k-point, without spin. A cell counts as relaxed if no force is over 0.15 eV/Å. A learned potential proposes how the ions follow a strain or a field, and directions in which it slides are pinned. That can leave one cell's modulus a fifth too high. The moduli are Voigt's averages, an upper bound. Neighbours are counted within 1.32 times the cation's usual distance to its three nearest anions, and their means are over the cations. The mean bond length averages each kind of bond's median. The formation energy is from the elements' crystals and molecules, whose runs had their own cutoff and k-meshes, with no correction. The electrons' responses are plain r²SCAN's. ε∞ is from our DFT code, by perturbation theory on a 3×3×3 mesh, with the cells as VASP had relaxed them. The ions' part of κ is VASP's, with Born charges from a finite field at one k-point. The spectrum is VASP's, of independent electrons on a 3×3×3 mesh, with the empty bands raised by HSE06's shift. Tauc's line is fitted where α is 30,000 to 200,000 per cm, and no gap is given where it ends well below the cells' lowest transitions. The index is at 633 nm, from our DFT code's ε∞, with that spectrum's dispersion.", "check_against_measurements": {"summary": "Against measurements on dense films and bulk glasses of oxides and oxynitrides, this method's mean error, and its root-mean-square error in a change, were: density 1% low and 5% (45 cases); Young's modulus 18% low and 21% (29 cases); index 1% high and 3% (34 cases); dielectric constant κ 3% low and 37% (76 cases); Tauc gap 13% low and 23% (31 cases, and 1 with no value). Over amorphous materials of all sorts, they were 1% high and 2% for 50 bond lengths, and 1% high and 13% for 53 coordination numbers. No formation energy or thermal conductivity was compared. Those cases had ε∞ from VASP's finite field at one k-point, so the index and κ with our DFT code's ε∞ haven't been compared with measurements.", "properties": {"density": {"bar": "met", "least_change_taken_as_resolved": "12%"}, "Young's modulus": {"bar": "missed, with an error in a change of 21% (23% among films), against a bar of 11% and 64% for predicting no change", "least_change_taken_as_resolved": "26%"}, "refractive index": {"bar": "missed, with an error in a change of 4.1% among films, against a bar of 3.5% and 19% for predicting no change", "least_change_taken_as_resolved": "7%"}, "dielectric constant κ": {"bar": "missed, with an error in a change of 37% (45% among films), against a bar of 15% and 90% for predicting no change", "least_change_taken_as_resolved": "57%"}, "mean bond length": {"bar": "missed, with an error in a change of 2.7% among films, against a bar of 2% and 22% for predicting no change", "least_change_taken_as_resolved": "4%"}, "mean coordination number": {"bar": "missed, with an error in a change of 13% (15% among films), against a bar of 10% and 69% for predicting no change", "least_change_taken_as_resolved": "17%"}}}, "atoms_in_the_cell": {"Ge": 8, "In": 8, "O": 64, "Sn": 18}, "density_g_per_cm3": 6.272, "youngs_modulus_gpa": 97.758, "mean_coordination": 5.618, "mean_bond_length_angstrom": 2.041, "formation_energy_ev_per_atom": -1.744, "static_dielectric_constant": 14.815, "refractive_index": 2.093, "bulk_modulus_gpa": 97.9, "shear_modulus_gpa": 36.652, "electronic_dielectric_constant": 4.163, "hse06_gap_between_levels_at_gamma_ev": 2.203, "failures": [], "structure_from_the_learned_potential": {"cubic_cell_side_angstrom": 10.756, "positions_angstrom": {"Ge": [[7.729, 4.751, 3.077], [10.072, 7.285, 10.064], [6.951, 0.403, 5.428], [2.7, 9.411, 3.066], [1.774, 7.101, 1.313], [3.222, 1.388, 1.73], [8.701, 1.854, 2.221], [3.139, 2.904, 7.426]], "In": [[10.533, 4.826, 1.925], [5.007, 6.902, 2.435], [0.668, 0.123, 9.872], [4.776, 9.137, 5.666], [10.064, 10.292, 3.77], [0.731, 3.1, 5.327], [0.269, 6.33, 4.626], [6.325, 3.293, 7.985]], "O": [[10.465, 3.502, 0.351], [2.946, 2.5, 9.096], [6.981, 10.214, 0.378], [3.842, 8.374, 3.888], [8.126, 9.118, 8.412], [0.512, 6.697, 2.597], [2.911, 9.559, 6.532], [3.902, 2.606, 3.764], [2.826, 0.416, 3.142], [8.567, 10.4, 5.439], [4.899, 9.629, 9.224], [9.733, 8.035, 4.908], [0.527, 6.333, 0.215], [4.782, 4.633, 1.837], [6.975, 2.111, 5.572], [3.064, 6.938, 8.166], [10.649, 7.38, 8.34], [2.03, 9.581, 9.096], [10.273, 4.707, 5.847], [9.947, 0.641, 1.882], [0.814, 4.657, 8.467], [5.667, 10.558, 4.307], [6.132, 4.154, 9.981], [2.518, 0.463, 0.337], [9.187, 3.369, 2.988], [7.841, 2.31, 0.722], [9.089, 5.854, 3.412], [7.131, 1.547, 8.909], [2.781, 4.885, 10.662], [6.645, 6.089, 3.712], [7.592, 0.741, 3.016], [4.709, 2.424, 6.755], [1.176, 4.327, 3.62], [9.314, 0.337, 10.036], [1.715, 6.946, 5.975], [8.456, 7.681, 0.161], [0.162, 1.169, 4.804], [5.036, 1.495, 1.4], [2.367, 2.889, 1.516], [0.265, 2.011, 9.144], [1.944, 1.723, 6.626], [9.083, 5.758, 9.616], [9.1, 8.945, 2.556], [7.165, 8.136, 5.578], [5.448, 6.745, 0.306], [8.563, 3.58, 8.241], [1.256, 9.491, 4.223], [7.581, 4.932, 1.294], [3.001, 7.507, 10.717], [4.162, 5.042, 4.646], [8.617, 6.58, 6.975], [6.508, 4.532, 6.236], [2.983, 6.294, 2.384], [6.506, 8.444, 2.627], [6.169, 6.468, 8.632], [4.234, 4.657, 7.966], [10.588, 8.958, 10.629], [2.343, 4.074, 6.329], [4.311, 9.574, 1.615], [6.624, 3.372, 3.224], [6.111, 10.411, 6.845], [4.847, 7.148, 6.212], [0.189, 9.613, 6.954], [1.795, 8.866, 1.665]], "Sn": [[1.458, 3.564, 9.983], [9.051, 2.31, 9.723], [6.66, 10.372, 8.899], [3.355, 5.812, 6.42], [9.827, 5.141, 7.778], [5.382, 3.29, 4.935], [6.034, 3.337, 1.078], [3.123, 4.281, 2.929], [9.016, 8.709, 6.696], [4.094, 5.967, 9.65], [1.648, 8.238, 7.636], [6.032, 10.408, 2.223], [3.463, 9.461, 10.537], [8.017, 7.676, 3.732], [7.206, 6.096, 10.347], [1.487, 0.002, 5.815], [8.886, 9.671, 0.69], [6.636, 6.462, 6.681]]}}, "structure_relaxed_by_dft": {"cubic_cell_side_angstrom": 10.725, "positions_angstrom": {"Ge": [[7.699, 4.736, 3.087], [10.036, 7.258, 10.022], [6.948, 0.407, 5.416], [2.69, 9.364, 3.069], [1.753, 7.091, 1.292], [3.219, 1.416, 1.795], [8.706, 1.843, 2.217], [3.124, 2.9, 7.413]], "In": [[10.477, 4.822, 1.909], [4.992, 6.909, 2.427], [0.681, 0.135, 9.889], [4.777, 9.112, 5.66], [10.042, 10.249, 3.765], [0.715, 3.093, 5.293], [0.271, 6.324, 4.601], [6.324, 3.266, 7.928]], "O": [[10.408, 3.483, 0.348], [2.943, 2.467, 9.084], [6.96, 10.187, 0.383], [3.843, 8.333, 3.895], [8.1, 9.075, 8.412], [0.488, 6.698, 2.573], [2.915, 9.54, 6.516], [3.879, 2.586, 3.671], [2.819, 0.399, 3.182], [8.56, 10.373, 5.444], [4.884, 9.587, 9.21], [9.707, 8.02, 4.907], [0.522, 6.295, 0.192], [4.768, 4.624, 1.808], [6.962, 2.119, 5.568], [3.052, 6.914, 8.14], [10.615, 7.363, 8.294], [2.029, 9.571, 9.075], [10.239, 4.7, 5.818], [9.956, 0.636, 1.867], [0.825, 4.636, 8.447], [5.646, 10.55, 4.298], [6.142, 4.133, 9.94], [2.517, 0.478, 0.38], [9.164, 3.363, 3.0], [7.827, 2.3, 0.724], [9.057, 5.849, 3.417], [7.099, 1.543, 8.889], [2.776, 4.876, 10.631], [6.61, 6.074, 3.711], [7.595, 0.732, 3.019], [4.682, 2.408, 6.704], [1.164, 4.328, 3.598], [9.285, 0.333, 10.006], [1.703, 6.934, 5.957], [8.422, 7.65, 0.165], [0.16, 1.168, 4.771], [5.029, 1.479, 1.391], [2.328, 2.896, 1.501], [0.267, 2.0, 9.111], [1.934, 1.718, 6.609], [9.052, 5.727, 9.577], [9.077, 8.913, 2.548], [7.132, 8.132, 5.569], [5.437, 6.739, 0.308], [8.551, 3.554, 8.192], [1.248, 9.433, 4.226], [7.57, 4.922, 1.3], [2.992, 7.497, 10.681], [4.145, 5.003, 4.618], [8.588, 6.559, 6.95], [6.488, 4.516, 6.192], [2.97, 6.299, 2.373], [6.501, 8.432, 2.624], [6.147, 6.458, 8.601], [4.213, 4.628, 7.943], [10.567, 8.918, 10.598], [2.326, 4.061, 6.291], [4.302, 9.526, 1.63], [6.594, 3.35, 3.209], [6.102, 10.386, 6.839], [4.823, 7.118, 6.185], [0.192, 9.603, 6.939], [1.779, 8.859, 1.654]], "Sn": [[1.458, 3.54, 9.973], [9.026, 2.305, 9.695], [6.638, 10.339, 8.885], [3.336, 5.789, 6.392], [9.808, 5.124, 7.745], [5.349, 3.261, 4.897], [6.023, 3.319, 1.069], [3.099, 4.298, 2.891], [9.006, 8.683, 6.702], [4.08, 5.962, 9.622], [1.652, 8.228, 7.616], [6.017, 10.386, 2.223], [3.448, 9.452, 10.525], [7.993, 7.661, 3.736], [7.184, 6.071, 10.313], [1.491, 0.006, 5.793], [8.864, 9.632, 0.686], [6.613, 6.438, 6.649]]}}, "run_times": ["r²SCAN response to a field in our DFT code, 4 runs (98 to 101 atoms): 26 to 33 s each on one H100."]}